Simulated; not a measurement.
{"material": "GaN with Mg on 4.17% of the cation sites and Ti on 4.17% of the cation sites, stress-free", "series": ["Wurtzites with 2 Mg on cation sites and 2 Ti on cation sites, in a cell of 48 formula units, stress-free: the host changes", "GaN with 2 X on cation sites and 2 Ti on cation sites, in a cell of 48 formula units, stress-free: the element X changes", "GaN with 2 Mg on cation sites and 2 X on cation sites, in a cell of 48 formula units, stress-free: the element X changes", "GaN with n Mg on cation sites and n Ti on cation sites, in a cell of 48 formula units, stress-free: the number n changes"], "method": "Plane-wave PAW DFT in our DFT code, with static nuclei, in a neutral periodic cell of 48 formula units, Ga44Mg2Ti2N48. Structures were searched with the learned potential PET-MAD, which also proposed the steps, and relaxed on r²SCAN+rVV10's forces at the k-point (¼, ¼, ¼). Values in r²SCAN, PBEsol and LDA are each relaxed again in that functional, on its own lattice, and HSE06's are single points on the r²SCAN+rVV10 structures. Energies, gaps and charges are taken on four k-points that include Γ, after a search for lower electronic states, which also tries spin in the main method, and in the others if the gap is narrow. A gap is between the last filled and the first empty level there, a defect's included. The smooth cutoff is centred at 570 eV, or 510 eV in HSE06. The cell's size and c/a are free, and it keeps its hexagonal shape. The cations are in one fixed quasi-random arrangement. Coordinations are Hoppe's effective ones, with their weighted bond lengths. The dopants' and vacancies' sites aren't searched again in the reversed state, so it can differ in energy. Uniform reversal is a climbing elastic band on which the columns of atoms along c are held in step. The atoms are otherwise free. A barrier is its top over the starting state. That top wasn't tested for a second unstable direction, so a lower way may lie beside it. The polarisation is half the charge that a reversal moves along c, by Berry phases. Those phases, and the images' and the reversed state's energies, are at (¼, ¼, ¼). The steepest slope is the field along c at which the band's own path would run downhill throughout. Nothing is relaxed in a field, so it only estimates the intrinsic coercive field. Real films switch by nuclei and moving walls, at lower fields. The free path holds no atoms, and its barrier depends on the cell's size. It was searched with PET-MAD, on which its way between the saddles rests. The other methods have only the saddle that is highest in the main one.", "known_errors": ["The checks against measurements give mean differences, for r²SCAN+rVV10 unless another method is named. Our marks were set beforehand. A value's is in brackets, and changes between compositions or stresses have to be within 50% of their size, with 80% going the right way.", "The polarisation, against the remanent one of AlScN, AlBN, AlYN, AlGdN, GaScN and ZnMgO films: 7% off on 15 values (mark 10%); the changes are 37% off; 6 of 6 go the right way. This met our marks.", "The steepest slope of a uniform reversal's energy against its polarisation, in stress-free cells, against alloy films' coercive fields: 4.0 times as large on 9 values (mark 50%). This missed our marks. In clamped AlScN it's 6 times. Films switch by nuclei and moving walls.", "That slope's relative changes, against those of coercive fields: the changes are 39% off; 12 of 14 go the right way. This met our marks.", "Barriers have no measured values. Other dopants weren't checked, nor the effects of vacancies.", "VASP's r²SCAN+rVV10 differs by 1% on 6 barriers (of 228 meV per formula unit on average).", "In undoped crystals, on 24 barriers (of 409 meV per formula unit on average), the differences from the RPA are 3% for r²SCAN+rVV10, 4% for r²SCAN, 8% for PBEsol, 4% for LDA and 2% for HSE06.", "The free path is searched twice, the second time harder, and the lower sound one is kept. ", "Our DFT code warns that the Berry phases' mesh is coarse, but 2×2×4 k-points changed 7 polarisations by 0.2% at most.", "Another quasi-random arrangement of the dopants changed 12 uniform barriers by 4% on average, and 19 meV per formula unit at most."], "starting_state": {"r²SCAN+rVV10": {"a_A": 3.189, "c_A": 5.177, "c_over_a": 1.623, "mean_u": 0.3774, "least_and_most_buckling_of_a_column_A": [0.58, 0.66], "volume_per_cation_site_A3": 22.8, "by_element": {"Ga": {"coordination": 4.0, "bond_A": 1.945, "bader_charge_e": 1.67}, "Mg": {"coordination": 4.0, "bond_A": 2.04, "bader_charge_e": 1.7}, "Ti": {"coordination": 4.0, "bond_A": 1.925, "bader_charge_e": 2.05}, "N": {"coordination": 4.0, "bond_A": 1.947, "bader_charge_e": -1.68}}}, "gap_eV": {"r²SCAN+rVV10": 2.48, "HSE06": 3.36}}, "uniform_reversal": {"by the layered hexagonal structure": {"motion": "Each buckled layer flattens, and buckles the other way.", "barrier_meV_per_formula_unit": {"r²SCAN+rVV10": 424.1, "r²SCAN": 431.0, "PBEsol": 402.9, "LDA": 417.4, "HSE06": 427.1}, "polarisation_uC_per_cm2": {"r²SCAN+rVV10": 132.7, "r²SCAN": 132.1, "PBEsol": 132.4, "LDA": 135.1}, "steepest_slope_as_a_field_there_and_back_MV_per_cm": {"r²SCAN+rVV10": [37.7, 37.1], "r²SCAN": [37.1, 36.6], "PBEsol": [36.3, 35.4], "LDA": [37.5, 36.9]}, "reversed_state's_energy_meV_per_formula_unit": {"r²SCAN+rVV10": 0.8, "r²SCAN": 0.7, "PBEsol": 0.8, "LDA": 0.8}, "r²SCAN+rVV10": {"anions'_mean_travel_against_the_cations_A": 1.268, "effective_charge_of_an_anion_over_that_travel_e": -2.98, "images": {"charge_switched_uC_per_cm2": [0.0, 6.7, 17.7, 35.8, 62.4, 95.5, 132.0, 169.3, 203.0, 229.9, 247.8, 258.8, 265.4], "energy_meV_per_formula_unit": [0.0, 22.5, 81.5, 170.7, 282.5, 383.6, 424.5, 382.1, 279.2, 167.4, 80.4, 22.5, 0.8], "largest_force_left_eV_per_A": 0.07}}, "top": {"r²SCAN+rVV10": {"a_A": 3.318, "c_A": 4.662, "c_over_a": 1.405, "mean_u": 0.4995, "least_and_most_buckling_of_a_column_A": [0.0, 0.01], "volume_per_cation_site_A3": 22.22, "by_element": {"Ga": {"coordination": 3.6, "bond_A": 1.944, "bader_charge_e": 1.71}, "Mg": {"coordination": 4.1, "bond_A": 2.066, "bader_charge_e": 1.71}, "Ti": {"coordination": 4.1, "bond_A": 1.962, "bader_charge_e": 2.07}, "N": {"coordination": 3.6, "bond_A": 1.949, "bader_charge_e": -1.72}}}, "gap_eV": {"r²SCAN+rVV10": 1.99, "HSE06": 2.81}}}}, "lowest_free_path_found": {"search": "PET-MAD relaxed 10 paths, towards 1 reversed state. The one that was kept, by its r²SCAN+rVV10 top, began as the route by the layered hexagonal structure, taken by single columns. It has 22 high summits in PET-MAD, of which r²SCAN+rVV10 refined 1.", "barrier_meV_per_formula_unit": {"r²SCAN+rVV10": 112.6, "r²SCAN": 106.8, "PBEsol": 105.4, "LDA": 112.5, "HSE06": 103.4}, "r²SCAN+rVV10": {"barrier_eV_per_cell": 5.4, "barrier_over_the_lowest_uniform_one": 0.27, "columns_at_the_top": {"under a fifth of the way": 13, "on their way": 1, "over four fifths of the way": 10}}, "top": {"r²SCAN+rVV10": {"a_A": 3.203, "c_A": 5.253, "c_over_a": 1.64, "mean_u": 0.4834, "least_and_most_buckling_of_a_column_A": [-0.69, 0.69], "volume_per_cation_site_A3": 23.34, "by_element": {"Ga": {"coordination": 3.9, "bond_A": 1.941, "bader_charge_e": 1.67}, "Mg": {"coordination": 3.9, "bond_A": 2.038, "bader_charge_e": 1.7}, "Ti": {"coordination": 4.0, "bond_A": 1.924, "bader_charge_e": 2.05}, "N": {"coordination": 3.9, "bond_A": 1.944, "bader_charge_e": -1.69}}}, "gap_eV": {"r²SCAN+rVV10": 2.37, "HSE06": 3.24}}}, "changes": {"from": "GaN, stress-free", "the barrier to uniform reversal by the layered hexagonal structure, in meV per formula unit": {"r²SCAN+rVV10": -66.1, "r²SCAN": -64.4, "PBEsol": -65.2, "LDA": -69.6, "HSE06": -62.6, "methods_agree_on_the_sign": "yes"}, "the barrier on the lowest free path found, in meV per formula unit": {"r²SCAN+rVV10": -13.6, "r²SCAN": -13.2, "PBEsol": -13.1, "LDA": -14.1, "HSE06": -13.0, "methods_agree_on_the_sign": "yes"}, "the polarisation that reverses by the layered hexagonal structure, in μC/cm²": {"r²SCAN+rVV10": -1.5, "r²SCAN": -1.4, "PBEsol": -1.3, "LDA": -1.5, "methods_agree_on_the_sign": "yes"}}, "r²SCAN+rVV10_structure_at_the_top_by_the_layered_hexagonal_structure": {"cell_A": [[9.954, 0.0, 0.0], [0.0, 11.494, 0.0], [0.0, 0.0, 9.324]], "fractional_positions": {"Ga": "0.0025 0.9999 0.9711; 0.1692 0.2481 0.9699; 0.0005 0.1673 0.2180; 0.1675 0.4165 0.2147; 0.9981 0.0001 0.4679; 0.1650 0.2514 0.4690; 0.0000 0.1673 0.7210; 0.1646 0.4164 0.7239; 0.9993 0.5000 0.9722; 0.1658 0.7528 0.9704; 0.0015 0.6662 0.2190; 0.1677 0.9179 0.2292; 0.9967 0.4991 0.4666; 0.1634 0.7499 0.4683; 0.0010 0.6654 0.7198; 0.1662 0.9176 0.7096; 0.3330 0.0001 0.9706; 0.4981 0.2480 0.9581; 0.3349 0.1676 0.2306; 0.4993 0.4147 0.2151; 0.5015 0.2516 0.4809; 0.3326 0.1635 0.7087; 0.3341 0.5001 0.9620; 0.5003 0.7522 0.9652; 0.3321 0.6657 0.2150; 0.4983 0.9181 0.2290; 0.5032 0.7496 0.4736; 0.3306 0.6687 0.7234; 0.4996 0.9181 0.7099; 0.6648 0.9988 0.9721; 0.8327 0.2487 0.9710; 0.6643 0.1672 0.2183; 0.8317 0.4150 0.2180; 0.6690 0.9992 0.4671; 0.8327 0.2484 0.4680; 0.6674 0.1633 0.7208; 0.8364 0.4155 0.7211; 0.6666 0.5000 0.9545; 0.8344 0.7509 0.9669; 0.8343 0.9185 0.2172; 0.6685 0.4994 0.4847; 0.8345 0.7512 0.4721; 0.6697 0.6693 0.7198; 0.8348 0.9185 0.7218", "Mg": "0.3331 0.0004 0.4684; 0.4999 0.4159 0.7252", "Ti": "0.3327 0.5011 0.4767; 0.6663 0.6647 0.2191", "N": "0.0006 0.0011 0.2172; 0.1664 0.2510 0.2193; 0.9994 0.1666 0.4696; 0.1645 0.4190 0.4677; 0.9999 0.0010 0.7213; 0.1665 0.2508 0.7191; 0.0005 0.1673 0.9690; 0.1682 0.4174 0.9701; 0.9997 0.4993 0.2176; 0.1672 0.7495 0.2198; 0.9979 0.6646 0.4684; 0.1582 0.9131 0.4679; 0.0000 0.4995 0.7207; 0.1654 0.7507 0.7185; 0.0000 0.6668 0.9699; 0.1670 0.9165 0.9705; 0.3333 0.0009 0.2179; 0.5003 0.2510 0.2202; 0.3328 0.1757 0.4691; 0.5007 0.4202 0.4704; 0.3325 0.9977 0.7209; 0.5009 0.2420 0.7186; 0.3333 0.1662 0.9699; 0.4992 0.4175 0.9688; 0.3336 0.4999 0.2303; 0.4998 0.7484 0.2198; 0.3340 0.6681 0.4677; 0.5081 0.9125 0.4683; 0.3254 0.5044 0.7070; 0.5012 0.7485 0.7185; 0.3336 0.6663 0.9698; 0.4993 0.9157 0.9704; 0.6663 0.9998 0.2172; 0.8329 0.2490 0.2182; 0.6670 0.1656 0.4685; 0.8320 0.4151 0.4655; 0.6683 0.9974 0.7216; 0.8329 0.2500 0.7203; 0.6662 0.1660 0.9700; 0.8323 0.4165 0.9731; 0.6653 0.5003 0.2192; 0.8335 0.7492 0.2187; 0.6691 0.6651 0.4589; 0.8339 0.9160 0.4656; 0.6756 0.5055 0.7202; 0.8348 0.7515 0.7197; 0.6668 0.6670 0.9795; 0.8340 0.9165 0.9728"}}, "run_times": ["one route's r²SCAN+rVV10 relaxations and elastic bands in our DFT code, with starts and steps from PET-MAD (96 atoms): 886 s on 4 vCPUs (AMD EPYC).", "a search for paths with PET-MAD, and its r²SCAN+rVV10 saddles in our DFT code (96 atoms): 2,404 s on 8 vCPUs (AMD EPYC).", "a search for paths with PET-MAD, and its r²SCAN+rVV10 saddles in our DFT code (96 atoms): 2,989 s on 16 vCPUs (AMD EPYC).", "r²SCAN+rVV10 single points in our DFT code, with a search for lower electronic states and Bader charges (96 atoms): 362 s on 16 vCPUs (AMD EPYC).", "the phases, bands and saddle relaxed again in r²SCAN, in our DFT code, with steps from PET-MAD (96 atoms): 692 s on 8 vCPUs (AMD EPYC).", "r²SCAN single points in our DFT code, with a search for lower electronic states (96 atoms): 164 s on 16 vCPUs (AMD EPYC).", "the phases, bands and saddle relaxed again in PBEsol, in our DFT code, with steps from PET-MAD (96 atoms): 371 s on 8 vCPUs (AMD EPYC).", "PBEsol single points in our DFT code, with a search for lower electronic states (96 atoms): 38 s on 16 vCPUs (AMD EPYC).", "the phases, bands and saddle relaxed again in LDA, in our DFT code, with steps from PET-MAD (96 atoms): 450 s on 8 vCPUs (AMD EPYC).", "LDA single points in our DFT code, with a search for lower electronic states (96 atoms): 46 s on 16 vCPUs (AMD EPYC).", "HSE06 single points in our DFT code, with a search for lower electronic states (96 atoms): 59 s on one H200.", "r²SCAN+rVV10 single points in our DFT code, with a search for lower electronic states and Berry phases (96 atoms): 510 s on 8 vCPUs (AMD EPYC).", "r²SCAN single points in our DFT code, with a search for lower electronic states and Berry phases (96 atoms): 254 s on 16 vCPUs (AMD EPYC).", "PBEsol single points in our DFT code, with a search for lower electronic states and Berry phases (96 atoms): 75 s on 16 vCPUs (AMD EPYC).", "LDA single points in our DFT code, with a search for lower electronic states and Berry phases (96 atoms): 68 s on 16 vCPUs (AMD EPYC)."]}